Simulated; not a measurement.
{"formula": "SrTi4N6", "space_group": "Cmcm", "property": "refractive index and optical absorption", "method": {"name": "r²SCAN by independent particles, moved to HSE06's gap, without excitons, local fields, phonons or spin–orbit coupling", "program": "dft", "known_error": "In our tests on 54 crystals with direct gaps over 1.2 eV, it missed the refractive index measured below the gap by 3% on average, while Abbe numbers were about a quarter too high, and absorption near the edge was often only half the measured."}, "notes": ["The onsets share the error of HSE06's gap. In our tests on 150 semiconductors to which it gave 1 to 4 eV, HSE06 missed the measured gap by 0.3 eV on average, and was up to about 1 eV too narrow in ionic ones.", "Coordinates of k are in the reciprocal axes of the conventional cell."], "caution": "Some of these results are doubtful; see the notes after them.", "structure": {"cell": {"a": 3.023, "b": 10.049, "c": 15.934}, "sites": [["Sr", "4c", 0, 0.1508, 0.25], ["Ti", "8f", 0, 0.104, 0.6354], ["Ti", "8f", 0, 0.3705, 0.5479], ["N", "4a", 0, 0, 0], ["N", "4c", 0, 0.8481, 0.25], ["N", "8f", 0, 0.262, 0.0815], ["N", "8f", 0, 0.4746, 0.6462]], "relaxed_in": "r²SCAN", "starting_structure": "a calculated one from the Alexandria database"}, "values": {"refractive_index_at_long_wavelengths": 3.42, "electronic_permittivity": 11.7, "refractive_index_at_589_nm": 3.61, "refractive_index_at_589_nm_by_polarisation": {"along a": 3.63, "along b": 3.42, "along c": 3.82}, "birefringence_at_long_wavelengths": 0.259, "birefringence_at_589_nm": 0.402, "abbe_number": null, "onset_of_direct_absorption_at_1_per_μm_eV": 1.42, "onset_above_band_gap_eV": 0.25, "onset_of_direct_absorption_at_10_per_μm_eV": 1.59, "direct_absorption_at_589_nm_per_μm": 11, "efficiency_of_an_ideal_solar_cell_0.5_μm_thick_by_direct_absorption_percent": 25.7}, "ground_state": {"method": "r²SCAN", "program": "dft", "energy_above_hull_meV_per_atom": 59, "magnetic_order": "none"}, "notes_on_the_results": {"notes": ["Every transition is moved up by 0.52 eV, which makes the least direct gap 1.39 eV, as in HSE06. The band gap in HSE06 is 1.16 eV, and without phonons nothing is absorbed between the two.", "The transition across r²SCAN's least direct gap, at the zone-boundary point k = (0, 1, 0), is weak: its Kane energy 2|p|²/m is 0.16 eV, as a mean over polarisations (0.49 along a, 0.00 along b and 0.00 along c). The first transition at that point whose mean Kane energy is 1 eV or more lies 1.45 eV higher.", "Some polarisation reaches 1 per μm at 1.39 eV, and at 1.60 eV all of them do, a spread of 0.21 eV. By axis, it is first reached at 1.39 eV along a, 1.43 eV along b and 1.60 eV along c.", "Up to 8 eV, the mean ε₂, smoothed by 0.1 eV, has peaks of 6.1 at 1.7 eV, 13 at 3.9 eV and 8.6 at 6.9 eV.", "Light of 589 nm lies above the direct gap, so the index there is the real part of a complex one, which we haven't tested and which can change fast with the wavelength. The mean index rises by 0.3134 from 656 to 486 nm, for an Abbe number of 8.3, which doesn't count, since the crystal absorbs at or near those wavelengths.", "Sunlight (AM1.5G) offers 41.8 mA/cm² above the band gap of 1.16 eV, of which a film 500 nm thick on a mirror, with no reflection at its front, absorbs 32.3 by direct transitions. With only the radiative loss of a perfect absorber with that gap, a film's efficiency would be 25.7%.", "The remaining notes are on the crystal's structure and ground state.", "At its size, the gap in r²SCAN is typically 20 to 40% too narrow, by our tests, and can be under half the real one."]}, "run_times": {"this_property": ["HSE06 single point with band energies (22 atoms, 96 k-points, bands at 3 k-points): 43 s on 16 vCPUs (AMD EPYC).", "r²SCAN single point with independent-particle optics (22 atoms, 160 k-points, 195 bands, k·p interpolation between the k-points): 3.1 min on 4 vCPUs (AMD EPYC).", "r²SCAN single point with independent-particle optics (22 atoms, 160 k-points, 1 k-point for the optics, 78 empty bands): 51 s on 4 vCPUs (AMD EPYC).", "Together these used 27 vCPU-minutes."]}}